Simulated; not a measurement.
{"material": "amorphous MgAl₂O₄", "defect": "Nb in place of Al", "method": "These results are calculated by density functional theory, in the hybrid HSE06 unless a key names another functional. The film is modelled by 6 periodic cells, with no surface, which were chosen from 8 for a low energy and a wide gap. First the learned potential PET-MAD-S 1.6 quenched them from the melt at about 60 K/ps, with springs to keep hot anions from pairing. r²SCAN then aged each by keeping whichever of over 100 local disturbances lowered it, and r²SCAN+rVV10 relaxed it to zero stress. Plain r²SCAN then relaxed its atoms once more. Each site is a random Al atom of a cell. The film only relaxes about the defect, and isn't melted or annealed with it, so an impurity that was there during growth may be bonded otherwise. Our plane-wave PAW DFT code relaxed each charge at fixed volume and spin, first in r²SCAN (500 eV) from distorted starts and from the neighbouring charges' structures, and then in HSE06 (450 eV) from the best of those, at the k-point (¼, ¼, ¼), with Γ too for the band edges. Spin–orbit coupling and zero-point motion are left out. Charged cells have Kumagai and Oba's correction, and vertical levels that of Gake et al., both in our own code, with the film's dielectric constants from perturbation theory in r²SCAN, at Γ in one to three of its cells.", "known_error": "In our tests, mostly on vacancies, H and main-group guests in oxides and nitrides, a site's thermodynamic level in HSE06 moved by 0.05 eV in VASP at the same structures (root mean square), by 0.2 in a cell four times as large, and by 0.2 with 60% more starts, which moved a mean of six sites by 0.1. Most hardly moved, and a few by 1 eV or more. Those starts moved HSE06's vertical levels by 0.4 eV, and formation energies in both HSE06 and r²SCAN by 0.2, apart from two sites in Si₃N₄. Where we compared them, HSE06's gaps of such cells lay from about 1.5 eV under measured ones (SiO₂ and AlN) to about 1 over (Nb₂O₅), so whether a level near an edge is in a real film's gap isn't settled.", "check_against_measurements": "In HSE06, eleven vertical levels in amorphous oxides were 0.9 eV from measured absorption, photoemission and detrapping energies (root mean square), which misses our bar of 0.6, though an absorption also has the attraction that these leave out. The error in a change was 1.2 eV, against 2.1 for predicting none. HSE06's thermodynamic levels in two silicate glasses failed against redox potentials in melts: under 80% of pairs were in order, and changes were worse than predicting none. A melt compensates each charge and these cells don't, and the errors follow the defect's charge, by about 1 eV for each unit.", "definitions": "A level is the Fermi level at which two relaxed charges are equal in energy, whatever barrier lies between them. A vertical level keeps the atoms of its first charge, and has no attraction between electron and hole. Each method's edges are its own highest filled and lowest empty levels of the same cell with nothing added. They can be tail states, and they and the film's own traps can lie on the miscoordinated atoms that a fast quench leaves. U is the level at which a charge gains an electron less that at which it loses one. It is given only at sites where every carrier is on or beside the defect, and the spin on the Nb changes in both steps with no bond between anions made or broken, so its mean needn't be the difference of the mean levels. A carrier counts as spread if under about half of it lies in a sphere of 15 atoms' volume. So small a cell can't hold a shallow, hydrogen-like state. A state with no unpaired electron is spin-restricted. Each method has its own state of each charge, which is the lowest that it found, except that one with a spread carrier has to be 0.7 eV lower to count, and one with a carrier trapped elsewhere 0.5 eV. Charges that weren't tried can be lower, as the film itself can trap further carriers. A bond is any contact within 0.45 Å of the covalent radii's sum that no third atom bridges at over 80°. Formation energies have the Fermi level at the method's own valence edge, and exchange atoms with bcc Nb and fcc Al. They leave out what the glass itself gained, where undoing the defect shows a gain. If the Nb held all the change, its formal valence would be the charge plus 3. An atom's spin or share is that in its Voronoi cell.", "charges_tried": ["+2", "+1", "0", "−1"], "site": "2 of 6", "place_angstrom": [1.85, 6.88, 4.58], "bonds_of_the_Al_that_was_there_in_r2scan": "O at 1.73, O at 1.80, O at 1.80, O at 1.82, O at 1.99 Å", "the_host_cells_atoms_by_number_of_bonds_in_r2scan": {"Al": {"4": 19, "5": 10, "6": 1}, "Mg": {"4": 4, "5": 9, "6": 2}, "O": {"3": 37, "4": 21, "5": 2}}, "structure_before_relaxing_made_from_the_r2scan_host": {"lattice_angstrom": [[10.56, -0.087, -0.079], [-0.087, 10.398, -0.064], [-0.079, -0.064, 10.537]], "positions_angstrom": {"Al1": [5.94, 4.64, 3.95], "Al2": [5.95, 8.76, 10.22], "Al3": [5.32, 10.09, 2.38], "Al4": [1.57, 4.06, 5.1], "Al5": [8.89, 0.0, 6.68], "Al6": [9.71, 3.0, 6.85], "Al7": [7.87, 10.24, 4.1], "Al8": [3.29, 1.62, 6.0], "Al9": [7.21, 6.09, 9.44], "Al10": [3.18, 3.06, 10.16], "Al11": [3.85, 9.22, 8.39], "Al12": [7.29, 5.31, 6.71], "Al13": [7.19, 7.39, 4.43], "Al14": [5.62, 9.8, 5.71], "Al15": [7.66, 0.69, 9.35], "Al16": [1.58, 4.3, 8.34], "Al17": [3.23, 5.03, 2.87], "Al18": [1.91, 7.24, 1.39], "Al19": [8.94, 4.17, 0.92], "Al20": [9.5, 0.74, 1.58], "Al21": [7.02, 2.3, 2.41], "Al22": [2.99, 9.63, 4.07], "Al23": [2.11, 7.1, 7.51], "Al24": [0.29, 9.25, 0.01], "Al25": [0.28, 5.65, 2.69], "Al26": [8.62, 8.23, 8.34], "Al27": [1.07, 2.92, 1.7], "Al28": [1.96, 0.83, 8.61], "Al29": [5.17, 1.2, 8.77], "Mg30": [10.23, 6.02, 9.62], "Mg31": [6.69, 2.31, 6.57], "Mg32": [3.83, 2.1, 2.9], "Mg33": [4.25, 4.38, 7.03], "Mg34": [10.3, 2.08, 9.4], "Mg35": [4.41, 6.1, 9.24], "Mg36": [8.94, 4.28, 4.41], "Mg37": [4.57, 6.79, 5.51], "Mg38": [6.35, 3.65, 9.91], "Mg39": [0.56, 1.37, 4.51], "Mg40": [9.75, 6.82, 6.17], "Mg41": [5.39, 6.77, 1.65], "Mg42": [0.98, 9.42, 6.35], "Mg43": [2.75, 0.15, 0.73], "Mg44": [10.33, 8.89, 3.32], "O45": [0.87, 0.31, 9.89], "O46": [1.13, 6.06, 8.43], "O47": [6.85, 2.01, 8.51], "O48": [5.71, 8.7, 1.39], "O49": [0.41, 5.51, 4.59], "O50": [5.92, 5.77, 0.06], "O51": [4.77, 2.57, 9.85], "O52": [8.52, 5.19, 10.15], "O53": [1.61, 4.31, 2.65], "O54": [6.11, 6.34, 3.42], "O55": [0.61, 6.15, 0.96], "O56": [1.29, 9.89, 4.38], "O57": [5.68, 4.97, 5.69], "O58": [5.03, 10.1, 7.43], "O59": [9.62, 1.39, 7.53], "O60": [6.12, 9.73, 3.87], "O61": [10.45, 3.32, 0.46], "O62": [2.68, 2.33, 1.16], "O63": [8.12, 0.9, 2.69], "O64": [4.63, 2.36, 6.94], "O65": [4.52, 8.06, 9.48], "O66": [2.53, 2.45, 4.56], "O67": [10.39, 3.8, 8.21], "O68": [9.96, 8.0, 9.45], "O69": [9.0, 1.08, -0.07], "O70": [9.61, 8.75, 6.77], "O71": [0.25, 1.66, 2.55], "O72": [1.13, 7.42, 6.07], "O73": [-0.03, 3.13, 5.34], "O74": [9.53, 0.26, 4.97], "O75": [7.96, 9.85, 8.13], "O76": [8.36, 6.48, 7.75], "O77": [3.07, 4.66, 9.46], "O78": [8.13, 3.71, 6.42], "O79": [8.14, 6.05, 5.21], "O80": [3.52, 0.34, 9.36], "O81": [7.22, 0.48, 5.85], "O82": [3.3, 7.98, 4.54], "O83": [6.11, 8.03, 5.73], "O84": [5.53, 1.43, 2.25], "O85": [2.94, 5.44, 4.57], "O86": [2.28, 4.03, 6.73], "O87": [1.94, 0.85, 6.87], "O88": [2.26, 8.82, 7.86], "O89": [4.11, 0.25, 5.17], "O90": [1.86, 2.53, 9.07], "O91": [3.5, 10.23, 2.47], "O92": [10.05, 9.51, 1.48], "O93": [7.49, 3.19, 0.99], "O94": [1.05, 7.36, 3.04], "O95": [9.29, 4.79, 2.52], "O96": [6.24, 5.06, 8.22], "O97": [1.91, 8.72, 0.55], "O98": [3.41, 6.4, 1.8], "O99": [7.15, 3.38, 3.81], "O100": [6.13, 0.09, 10.0], "O101": [7.28, 7.84, 9.6], "O102": [3.73, 6.42, 7.29], "O103": [4.6, 3.99, 2.98], "O104": [8.44, 8.5, 3.86], "Nb105": [1.85, 6.88, 4.58]}}, "gap_in_hse06_ev": 5.35, "gap_in_r2scan_ev": 4.29, "levels": [{"charges": "+2/+1", "above_valence_edge_in_hse06_ev": 3.11, "below_conduction_edge_in_hse06_ev": 2.24, "above_valence_edge_in_r2scan_ev": 2.36}, {"charges": "+1/0", "above_valence_edge_in_hse06_ev": 4.04, "below_conduction_edge_in_hse06_ev": 1.31, "above_valence_edge_in_r2scan_ev": 3.28}, {"charges": "0/−1", "above_valence_edge_in_hse06_ev": 4.24, "below_conduction_edge_in_hse06_ev": 1.11, "above_valence_edge_in_r2scan_ev": 3.38}], "vertical_levels": [{"from_charge": "+2", "to_charge": "+1", "above_valence_edge_in_hse06_ev": 4.43, "below_conduction_edge_in_hse06_ev": 0.92}, {"from_charge": "+1", "to_charge": "+2", "above_valence_edge_in_hse06_ev": 1.78, "below_conduction_edge_in_hse06_ev": 3.56}, {"from_charge": "+1", "to_charge": "0", "above_valence_edge_in_hse06_ev": 5.71, "below_conduction_edge_in_hse06_ev": -0.36, "notes_on_hse06": ["Here it lies within the conduction band."]}, {"from_charge": "0", "to_charge": "+1", "above_valence_edge_in_hse06_ev": 2.63, "below_conduction_edge_in_hse06_ev": 2.72}, {"from_charge": "−1", "to_charge": "0", "above_valence_edge_in_hse06_ev": 2.62, "below_conduction_edge_in_hse06_ev": 2.73}], "u_by_charge_in_hse06_ev": {"+1": 0.93, "0": 0.2}, "states_in_hse06": [{"charge": "+2", "unpaired_electrons": 0, "lowest_of_the_charges_tried_at_fermi_levels": "below 3.11 eV", "formation_energy_in_r2scan_ev": -1.13, "correction_included_in_hse06_ev": 1.18, "bonds_of_the_added_Nb": "O at 1.86, O at 1.90, O at 1.95, O at 1.98, O at 2.01, O at 2.22 Å", "unpaired_electrons_tried_in_either_method": [0], "starts": {"HSE06": 1, "r²SCAN": 8}, "largest_force_ev_per_angstrom": 0.023, "relaxed_positions_of_atoms_that_moved_over_0.15_angstrom": {"Al6": [9.75, 3.2, 6.92], "Al16": [1.74, 4.29, 8.36], "Al17": [3.18, 5.03, 2.71], "Al18": [1.99, 6.82, 0.38], "Al23": [2.21, 7.12, 7.7], "Mg30": [10.14, 5.85, 9.43], "Mg34": [10.3, 1.92, 9.48], "Mg35": [4.54, 6.08, 9.15], "Mg39": [0.48, 1.55, 4.56], "Mg40": [9.53, 6.97, 6.17], "Mg43": [2.79, -0.05, 0.69], "O46": [1.64, 6.24, 9.1], "O51": [4.84, 2.47, 9.96], "O52": [8.46, 5.05, 10.08], "O55": [0.52, 6.01, 0.84], "O56": [1.37, 9.28, 4.51], "O59": [9.68, 1.57, 7.57], "O67": [10.53, 4.24, 8.11], "O72": [1.02, 7.2, 6.34], "O77": [3.35, 4.46, 9.21], "O82": [3.48, 7.92, 4.42], "O85": [2.92, 5.53, 4.42], "O94": [0.72, 7.34, 3.01], "O97": [1.9, 8.56, 0.42], "O98": [3.33, 6.22, 1.44], "Nb105": [1.71, 7.1, 4.57]}}, {"charge": "+1", "unpaired_electrons": 1, "carriers": "on or beside the defect", "lowest_of_the_charges_tried_at_fermi_levels": "above 3.11 eV and below 4.04 eV", "formation_energy_in_r2scan_ev": 1.23, "correction_included_in_hse06_ev": 0.36, "bonds_of_the_added_Nb": "O at 1.90, O at 1.97, O at 2.00, O at 2.09, O at 2.10, O at 2.29 Å", "atoms_with_most_spin": [{"atom": "Nb105", "spin": 0.72}], "unpaired_electrons_tried_in_either_method": [1], "starts": {"HSE06": 1, "r²SCAN": 11}, "largest_force_ev_per_angstrom": 0.007, "relaxed_positions_of_atoms_that_moved_over_0.15_angstrom": {"Al6": [9.77, 3.18, 6.92], "Al16": [1.74, 4.28, 8.39], "Al18": [1.99, 6.81, 0.41], "Al23": [2.2, 7.07, 7.67], "Mg30": [10.16, 5.86, 9.45], "Mg34": [10.32, 1.93, 9.47], "Mg35": [4.54, 6.07, 9.16], "Mg39": [0.52, 1.52, 4.57], "Mg40": [9.6, 6.91, 6.14], "Mg43": [2.75, -0.03, 0.69], "Mg44": [10.17, 8.98, 3.29], "O46": [1.64, 6.23, 9.11], "O51": [4.85, 2.46, 9.96], "O55": [0.53, 6.0, 0.86], "O56": [1.36, 9.41, 4.47], "O59": [9.68, 1.55, 7.56], "O67": [10.53, 4.19, 8.15], "O72": [1.02, 7.16, 6.36], "O77": [3.35, 4.46, 9.26], "O82": [3.51, 7.94, 4.33], "O94": [0.48, 7.39, 3.06], "O97": [1.89, 8.56, 0.44], "O98": [3.32, 6.24, 1.49], "Nb105": [1.72, 7.15, 4.48]}}, {"charge": "0", "unpaired_electrons": 2, "carriers": "on or beside the defect", "lowest_of_the_charges_tried_at_fermi_levels": "above 4.04 eV and below 4.24 eV", "formation_energy_in_r2scan_ev": 4.51, "bonds_of_the_added_Nb": "O at 1.99, O at 2.02, O at 2.03, O at 2.10, O at 2.25, O at 2.42 Å", "atoms_with_most_spin": [{"atom": "Nb105", "spin": 1.4}, {"atom": "O94", "spin": 0.1, "from_the_added_atom_angstrom": 2.0, "bonds": "Al at 1.85, Al at 1.85, Mg at 2.01, Nb at 2.03 Å"}, {"atom": "O72", "spin": 0.1, "from_the_added_atom_angstrom": 2.0, "bonds": "Al at 1.74, Mg at 1.97, Nb at 1.99, Mg at 2.07 Å"}], "unpaired_electrons_tried_in_either_method": [0, 2], "starts": {"HSE06": 1, "r²SCAN": 14}, "largest_force_ev_per_angstrom": 0.037, "relaxed_positions_of_atoms_that_moved_over_0.15_angstrom": {"Al18": [1.8, 7.15, 1.24], "O46": [1.32, 6.0, 8.66], "O55": [0.65, 5.92, 0.85], "O56": [1.36, 9.58, 4.42], "O72": [1.09, 7.29, 6.28], "O77": [3.27, 4.53, 9.32], "O82": [3.62, 8.14, 4.6], "O89": [4.15, 0.39, 5.17], "O94": [0.74, 7.41, 2.74], "O98": [3.3, 6.45, 1.91], "Nb105": [1.83, 7.2, 4.44]}}, {"charge": "−1", "unpaired_electrons": 1, "carriers": "on or beside the defect", "lowest_of_the_charges_tried_at_fermi_levels": "above 4.24 eV", "formation_energy_in_r2scan_ev": 7.9, "correction_included_in_hse06_ev": -0.02, "bonds_of_the_added_Nb": "O at 1.94, O at 2.00, O at 2.03, O at 2.07, O at 2.17, Al at 2.83 Å", "atoms_with_most_spin": [{"atom": "Nb105", "spin": 0.66}], "unpaired_electrons_tried_in_either_method": [1, 3], "starts": {"HSE06": 1, "r²SCAN": 14}, "largest_force_ev_per_angstrom": 0.029, "relaxed_positions_of_atoms_that_moved_over_0.15_angstrom": {"Al1": [5.8, 4.67, 4.0], "Al4": [1.52, 3.85, 5.2], "Al7": [7.72, 10.31, 4.08], "Al8": [3.25, 1.78, 6.12], "Al17": [3.23, 5.2, 2.72], "Al18": [2.06, 7.33, 1.6], "Al22": [3.02, 9.84, 4.14], "Al25": [0.32, 5.74, 2.85], "Mg30": [10.34, 6.12, 9.81], "Mg33": [4.38, 4.45, 7.39], "Mg35": [4.11, 6.15, 9.78], "Mg36": [8.8, 4.18, 4.39], "Mg37": [4.61, 6.82, 5.71], "Mg40": [9.78, 7.03, 5.64], "Mg41": [5.55, 6.78, 1.63], "Mg44": [10.08, 9.02, 3.38], "O46": [1.29, 5.95, 8.7], "O49": [0.8, 5.32, 4.64], "O51": [4.85, 2.47, 9.96], "O53": [1.7, 4.34, 2.51], "O55": [0.58, 6.43, 1.19], "O60": [5.97, 9.87, 3.88], "O64": [4.64, 2.36, 7.12], "O72": [1.08, 7.37, 6.24], "O77": [3.26, 4.46, 9.31], "O82": [3.51, 8.33, 4.86], "O85": [3.38, 5.81, 4.39], "O86": [2.4, 3.88, 6.73], "O89": [4.12, 0.51, 5.2], "O94": [0.0, 7.32, 3.8], "O95": [9.42, 4.68, 2.6], "O96": [6.37, 4.87, 8.24], "O98": [3.57, 6.31, 1.32], "O104": [8.19, 8.58, 3.83], "Nb105": [1.96, 7.13, 4.43]}}]}